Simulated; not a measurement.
{"formula": "MgTi2O5", "space_group": "Cmcm", "property": "relaxed structure and ground state", "method": {"name": "r²SCAN+D3", "program": "dft", "in_general": "The crystal is relaxed with density functional theory in a plane-wave PAW code, using r²SCAN+D3, with spin. That is r²SCAN, a meta-GGA functional, with the D3(BJ) correction for dispersion forces. DFT starts from a learned potential's guess (PET-MAD or PET-OMat) where that lies near the starting structure, and from the starting structure too where the guess goes far. A few collinear magnetic orders are tried wherever a moment survives, and the relaxation keeps the starting symmetry unless such an order lowers it. All this is at 0 K, for perfectly ordered crystals, without zero-point energy, spin–orbit coupling or a Hubbard U. D3 adds an attraction between pairs of atoms, whose strength goes by their elements and their numbers of neighbours. It is used with Becke–Johnson damping and without its three-body term. D4 has one, but its pair terms differ too, since they depend on charges and have other fitted numbers. In the binding between layers, chains or molecules, that difference outweighed the triples in about half of 38 crystals that we compared. For some elements the pairs' strength can change abruptly with the number of neighbours, which put steps of up to 75 meV per atom in the energies of their measured crystals as we scaled the cells. Such steps turned up with Cr, Mn, Fe, Co, Ni, Ge, Mo, Tc, Ru, Pd, In, Sn, W, Re, Tl and Pb, though seldom with some of them.", "caveats": ["Real samples have Mg and Ti partly exchanged. This is the fully ordered structure."]}, "structure": {"cell": {"a": 3.722, "b": 9.695, "c": 9.974}, "sites": [["Mg", "4c", 0, 0.1964, 0.25], ["Ti", "8f", 0, 0.1329, 0.5671], ["O", "4c", 0, 0.7826, 0.25], ["O", "8f", 0, 0.0466, 0.1133], ["O", "8f", 0, 0.3139, 0.0623]], "relaxed_in": "r²SCAN+D3", "starting_structure": "a calculated one from the Materials Project", "before_relaxation": {"space_group": "Cmcm", "cell": {"a": 3.741, "b": 9.735, "c": 10.001}, "sites": [["Mg", "4c", 0, 0.1964, 0.25], ["Ti", "8f", 0, 0.1333, 0.5667], ["O", "4c", 0, 0.7832, 0.25], ["O", "8f", 0, 0.0469, 0.1132], ["O", "8f", 0, 0.3134, 0.0621]]}}, "values": {"volume_Å3_per_atom": 11.25, "density_g_per_cm3": 3.69, "formation_energy_eV_per_atom": -3.293, "band_gap_eV": 3.28, "least_direct_gap_eV": 3.32, "magnetic_order": "none"}, "notes_on_the_results": {"notes": ["Relaxed MgTi₂O₅: space group Cmcm, 16 atoms in the primitive cell, 11.25 Å³ per atom, 3.69 g/cm³", "Neighbours: Mg has 6 O (2 at 1.99, 2 at 2.04 and 2 at 2.19 Å). Ti has 6 O at 1.80 to 2.18 Å [TiO₆ octahedron, uneven bonds, angles 77 to 105°]. O1 has 2 Ti at 2.00 Å and 2 Mg at 2.04 Å. O2 has 2 Ti at 1.80 and 1.98 Å and 1 Mg at 1.99 Å. O3 has 3 Ti (2 at 1.93 and 1 at 2.18 Å, the nearest two 149° apart) and 1 Mg at 2.19 Å. The shortest Ti–Ti distance is 2.90 Å, Mg–Ti 3.09 Å and Mg–Mg 3.72 Å.", "Formation energy: −3.293 eV per atom, from hcp Mg (space group P6_3/mmc), ω-Ti (space group P6/mmm; r²SCAN+D3 puts this form 22 meV per atom lower than hcp Ti) and O₂ molecules.", "Magnetism: no moments survive from a start with parallel spins.", "Band gap (r²SCAN+D3): 3.28 eV, indirect, from Γ to the zone-boundary point k = (0, 1, 0). The least direct gap is 3.32 eV, at Γ. Here k is in the reciprocal axes of the conventional cell."]}, "run_times": {"this_calculation": ["r²SCAN+D3 single point, 2 runs (16 atoms): 16 s (240 k-points) and 39 s (48 k-points, spin-polarised) on 4 vCPUs (Intel Xeon).", "r²SCAN+D3 relaxation (16 atoms, 48 k-points, 7 steps): 73 s on 4 vCPUs (Intel Xeon).", "r²SCAN+D3 single point with band energies (16 atoms, 48 k-points, bands at 84 k-points): 5 s on 16 vCPUs (Intel Xeon).", "r²SCAN+D3 single point with band energies (16 atoms, 48 k-points, bands at 8 k-points): 7 s on 4 vCPUs (Intel Xeon).", "s-dftd3, D3 dispersion energies at several volumes (16 atoms): 1 s on 4 vCPUs (AMD EPYC).", "Together these used 10 vCPU-minutes."]}}